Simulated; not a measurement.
{"formula": "BiMnSn2Se5", "space_group": "Cmc2_1", "property": "relaxed structure and formation energy", "method": {"name": "r²SCAN+rVV10", "program": "dft", "known_error": "On crystals of molecules or chains in our tests, it missed measured formation enthalpies by 0.07 eV per atom and volumes by 3% on average. Its competing phases and elements may have used any of our builds. Put on one zero, their energies agreed within 0.13 meV per atom in nine of ten, but about one magnetic run in fifty ended in another state."}, "notes": ["DFT took every step of the relaxation. No distortion of lower symmetry was looked for, except any that an order of spins or orbitals brings, so the crystal may be unstable against one.", "The values with spin–orbit coupling rest on a further run, with no atom moved and the spins started along c. All the others leave it out. In our tests on four compounds of Pb, formation energies lay 0.12 eV per atom below measured enthalpies on average without the coupling, and 0.03 below with it.", "The hull is built from a list of measured and predicted phases of these elements, in the same method. Most of those were relaxed by a learned potential and then loosely by DFT, which in a few left the potential's cell as it was.", "In our tests the cohesive energies of 22 transition metals missed by 0.4 eV per atom on average, and a compound carries its elements' errors in proportion.", "Without spin–orbit coupling, which lowers free atoms of Tl, Pb, Bi and Po, the cohesive energy is too high.", "The states at the Fermi level are averaged over about 0.1 eV.", "A label such as Sn1 counts that element's sites, in the structure's order.", "Our list of phases has no other structure of this formula, so none was compared.", "Without a U, r²SCAN+rVV10 can turn an insulating sulfide or selenide with moments into a metal, as r²SCAN did GaV₄S₈ in our tests, though most such metals had no gap in HSE06 either.", "r²SCAN+rVV10 can give a metal moments that are too large, or that the real one lacks, and can choose the wrong order."], "caution": "Some of these results are doubtful; see the notes after them.", "values": {"formation_energy_eV_per_atom": -0.461, "energy_above_hull_meV_per_atom": 101, "cohesive_energy_eV_per_atom": 3.4, "band_gap_eV": 0.0, "states_at_fermi_level_per_eV_per_atom": 0.33, "unenhanced_sommerfeld_coefficient_mJ_per_K2_per_mol_of_atoms": 0.78, "density_g_per_cm3": 6.17, "volume_Å3_per_atom": 26.82, "magnetic_order": "ferromagnetic", "kind_of_order_is_decided_in_this_method": true, "net_moment_μB_per_formula_unit": 4.05, "formation_energy_with_spin_orbit_eV_per_atom": -0.429, "band_gap_with_spin_orbit_eV": 0.0, "states_at_fermi_level_with_spin_orbit_per_eV_per_atom": 0.33, "dimensions_of_bonding": 1, "is_polar": true, "nearest_neighbours_Å": {"Mn–Se": 2.44, "Sn–Se": 2.7, "Bi–Se": 2.78}, "neighbours": {"Bi": "6 Se at 2.78 to 3.26 Å", "Mn": "4 Se (1 at 2.44, 1 at 2.45 and 2 at 2.53 Å) and 2 Sn at 3.36 Å [MnSe₄ tetrahedron, angles 101 to 135°]", "Sn1": "5 Se (3 at 2.78 and 2 at 3.38 Å) [SnSe₃ trigonal pyramid; 2 more Se at 3.58 Å]", "Sn2": "5 Se (1 at 2.70, 2 at 2.82 and 2 at 3.27 Å) and 2 Mn at 3.36 Å [2 more Se at 3.73 Å]", "Se1": "2 Mn at 2.53 Å (107° apart), 1 Sn at 2.78 Å and 1 Bi at 3.26 Å", "Se2": "1 Sn at 2.70 Å and 2 Bi at 2.89 Å", "Se3": "1 Mn at 2.44 Å, 2 Bi at 2.93 Å and 2 Sn at 3.27 Å", "Se4": "1 Bi at 2.78 Å and 4 Sn (2 at 2.82 and 2 at 3.38 Å)", "Se5": "1 Mn at 2.45 Å and 2 Sn at 2.78 Å"}, "shortest_distances_of_other_pairs_Å": {"Bi–Mn": 3.86}, "lowest_mixture_of_other_formulas": [{"formula": "SnSe", "space_group": "Pnma", "share_of_atoms": 0.333, "formation_energy_eV_per_atom": -0.478, "structure_is_from": "the Materials Project"}, {"formula": "Bi2Se3", "space_group": "R-3m", "share_of_atoms": 0.278, "formation_energy_eV_per_atom": -0.439, "structure_is_from": "the Materials Project"}, {"formula": "MnSe", "space_group": "P6_3/mmc", "share_of_atoms": 0.222, "formation_energy_eV_per_atom": -0.93, "structure_is_from": "the Materials Project"}, {"formula": "SnSe2", "space_group": "P-3m1", "share_of_atoms": 0.167, "formation_energy_eV_per_atom": -0.443, "structure_is_from": "the Materials Project"}], "energy_above_that_mixture_meV_per_atom": 101}, "structure": {"cell": {"a": 4.079, "b": 18.445, "c": 12.831}, "sites": [["Bi", "4a", 0, 0.2032, 0], ["Mn", "4a", 0, 0.431, 0.3331], ["Sn", "4a", 0, 0.09, 0.3092], ["Sn", "4a", 0, 0.1434, 0.6547], ["Se", "4a", 0, 0.0321, 0.9369], ["Se", "4a", 0, 0.2895, 0.659], ["Se", "4a", 0, 0.2987, 0.3356], ["Se", "4a", 0, 0.354, 0.0029], ["Se", "4a", 0, 0.4764, 0.6967]], "relaxed_in": "r²SCAN+rVV10", "before_relaxation": {"source": "a calculated one from the Alexandria database", "space_group": "Cmc2_1", "cell": {"a": 4.128, "b": 18.669, "c": 13.234}, "sites": [["Bi", "4a", 0, 0.2104, 0], ["Mn", "4a", 0, 0.4258, 0.3347], ["Sn", "4a", 0, 0.0871, 0.32], ["Sn", "4a", 0, 0.145, 0.6631], ["Se", "4a", 0, 0.0411, 0.9322], ["Se", "4a", 0, 0.292, 0.6539], ["Se", "4a", 0, 0.296, 0.335], ["Se", "4a", 0, 0.3596, 0.0104], ["Se", "4a", 0, 0.4795, 0.7089]]}}, "notes_on_the_results": {"notes": ["Through its 6 Se, Bi shares edges with 2 Bi, 2 Mn and 3 Sn, and corners with 5 Sn. Through its 4 Se, Mn shares edges with 2 Bi and 2 Sn, and corners with 2 Mn (Mn–Se–Mn 107°) and 2 Sn. Through its 5 Se, Sn1 shares edges with 2 Mn and 3 Sn, and corners with 3 Bi and 2 Sn (Sn–Se–Sn 160°). Through its 5 Se, Sn2 shares edges with 3 Bi and 3 Sn, and corners with 2 Bi, 2 Mn and 2 Sn (Sn–Se–Sn 160°).", "The strongest bonds, judged by their lengths, form chains, and the shortest contact between those is Sn–Se at 3.27 Å.", "Started from a learned potential's guess instead, DFT relaxes the crystal into another form, which isn't clearly lower.", "The formation energy is relative to rhombohedral Bi, antiferromagnetic δ-Mn (lower in r²SCAN+rVV10 than its usual form), grey Sn and trigonal Se."]}, "run_times": {"relaxation_and_ground_state": ["The learned potential PET-OMat, first guess at the structure, which DFT may not use (18 atoms): 19 s on 4 vCPUs (AMD EPYC).", "r²SCAN+rVV10 single point, 2 runs (18 atoms, 20 k-points, spin-polarised): 37 to 45 s each on 4 vCPUs (AMD EPYC).", "r²SCAN+rVV10 single point, 22 runs (spin-polarised, light settings): from 25 s (18 atoms, 80 k-points) to 2.4 min (72 atoms, 40 k-points) on 16 vCPUs (AMD EPYC), summing to 18 min.", "r²SCAN+rVV10 relaxation, 8 runs (spin-polarised): from 60 s (18 atoms, 180 k-points, 2 steps) to 5.3 min (36 atoms, 96 k-points, 10 steps) on 16 vCPUs (AMD EPYC), summing to 22 min.", "r²SCAN+rVV10 single point with band energies, 3 runs (18 atoms, 180 k-points, spin-polarised): from 60 s (bands at 15 k-points) to 2.2 min (bands at 122 k-points) on 16 vCPUs (AMD EPYC), summing to 4.3 min.", "r²SCAN+rVV10 single point with density of states (18 atoms, 81 k-points, 648-point k-mesh for the density of states, spin-polarised): 84 s on 16 vCPUs (AMD EPYC).", "r²SCAN+rVV10+SOC single point with density of states (18 atoms, 81 k-points, 648-point k-mesh for the density of states): 3.1 min on 16 vCPUs (AMD EPYC).", "Together these used 13 vCPU-hours."]}}